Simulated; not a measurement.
{"pair": "Ta–Pt", "atomic_numbers": [73, 78], "series": ["Short-range repulsion between Ta and another atom", "Short-range repulsion between Pt and another atom"], "about": "The energy of two neutral atoms as they're pushed together, over that of the separate atoms in the same method. It sets how an ion scatters and slows in plasma etching, sputtering and implantation. Each value is that of the lowest electronic state found with the nuclei at rest. A real collision can be too fast to stay in that state, and can eject electrons, and in a solid the neighbours change the last few eV.", "method": "All-electron calculations in PySCF, spin-unrestricted, with scalar relativity (spin-free X2C), Gaussian nuclei, density fitting and no spin–orbit coupling. The basis is Dyall's uncontracted all-electron triple-zeta one, to which we added even-tempered diffuse functions, and d and f functions in its gaps. It has no counterpoise correction. Of the functionals, r²SCAN is the main one, and only ωB97M-V has a term for dispersion.", "search": "At each distance r²SCAN searched the spins and the numbers of filled σ, π, δ and φ orbitals, in the like double-zeta basis, with real orbitals and the symmetry C2v. It moved one electron at a time, tried the neighbouring distances' configurations and orbitals, and tried opposite spins on the two atoms. The other methods ranked up to twelve of its configurations within 2 eV of its lowest, in that basis. Its own lowest few and each of theirs were then run in the triple-zeta basis, where each method gives its lowest. They all start from r²SCAN's orbitals, so they can miss a state that it puts higher or lacks, as where Hartree–Fock would part the two spins further, or slide into another of the same symmetry. No solution's stability was tested, so one may be a saddle point, and too high. For each free atom, up to eight within 2 eV were run in every method. A d-block atom was also run from every high-spin filling of its s and d orbitals, and of their hybrids. Under about 100 eV, Hartree–Fock then made a like search of its own for the pair, and gives the lower of its two results. MP2 and CCSD(T) weren't run on that search's states.", "formulas": "ZBL, Kr–C and Molière aren't calculations of this pair. They're the general screened Coulomb formulas that simulators of sputtering and implantation use, with the last two on Firsov's screening length, as in SDTrimSP's manual (Mutzke et al., report IPP 2019-02).", "numerical_checks": "A sample of 89 pairs was searched again, about twice as widely. Atoms with open d shells are the hardest to search, and there is one such atom in 39 of those pairs, and two in 14. Of the sample's 1845 distances, the second search was over 0.05 eV lower at 5 (at worst by 0.08 eV, for Mg–La at 2.2 Å, or 4% of its energy of 2.11 eV), and the first at 4 (at worst by 0.12 eV, for Br–Zr at 2 Å, or 7.1% of its energy of -1.67 eV). At 24 test geometries of 12 pairs, a much finer grid, exact integrals on the same density, and dropping fewer nearly dependent functions each moved r²SCAN's repulsion by at most 0.004 eV, and at most 0.7%.", "lab_check": "This sort of pair hasn't been checked against measurements, which we have only for pairs of noble gases. Pairs of noble gases missed our check against 26 curves of 14 pairs, which were fitted to the scattering of fast beams between 1954 and 1974, and mostly come from one review (Leonas, Sov. Phys. Usp. 15, 266 (1973)). At the middles of those curves, from 0.4 to 78 eV, r²SCAN's closest approach is off by a mean 5.4% (the mark was 5%, the signed mean is +3.7% and the worst 13%), CCSD(T)'s by 5.4% and the ZBL formula's by 9.7%. In its changes between pairs, of a mean 0.61 Å, r²SCAN is off by 21% (the mark was a third), with the right sign in 219 of the 222 over 0.1 Å.", "doubts": ["All the methods lack spin–orbit coupling, which is strong in Pt and Ta. In rough tests of six pairs with W, Pt, Pb or Bi (smeared r²SCAN without spin, in the double-zeta basis), it raised the repulsion by 8 to 48% at 2 to 5 eV, and moved it by up to 5% near 35 eV, and by at most 0.6% over 200 eV. So the last few eV are probably too low, and the free atom's spin needn't be the real one's."], "free_atoms_in_r²SCAN": {"Ta": {"spin": 3, "highest_filled_level_eV": -4.72}, "Pt": {"spin": 2, "highest_filled_level_eV": -5.53}}, "energies_eV": [{"distance_Å": 0.45, "r²SCAN": 7511.7, "LDA": 7494.3, "PBE0": 7506.8, "ωB97M-V": 7511.3, "Hartree–Fock": 7514.8, "ZBL": 8798.8, "Kr–C": 7227.7, "Molière": 9271.7}, {"distance_Å": 0.5, "r²SCAN": 5283.1, "LDA": 5268.2, "PBE0": 5280.0, "ωB97M-V": 5283.1, "Hartree–Fock": 5286.7, "ZBL": 6301.7, "Kr–C": 5092.6, "Molière": 6716.5}, {"distance_Å": 0.6, "r²SCAN": 2667.1, "LDA": 2657.6, "PBE0": 2664.7, "ωB97M-V": 2666.9, "Hartree–Fock": 2665.7, "ZBL": 3408.1, "Kr–C": 2667.4, "Molière": 3635.9}, {"distance_Å": 0.7, "r²SCAN": 1453.5, "LDA": 1446.6, "PBE0": 1452.3, "ωB97M-V": 1454.0, "Hartree–Fock": 1453.5, "ZBL": 1943.7, "Kr–C": 1472.6, "Molière": 2027.2}, {"distance_Å": 0.8, "r²SCAN": 826.7, "LDA": 821.3, "PBE0": 826.2, "ωB97M-V": 827.5, "Hartree–Fock": 828.3, "ZBL": 1153.9, "Kr–C": 843.3, "Molière": 1154.2}, {"distance_Å": 0.9, "r²SCAN": 483.1, "LDA": 478.9, "PBE0": 483.1, "ωB97M-V": 484.1, "Hartree–Fock": 485.7, "ZBL": 707.6, "Kr–C": 495.5, "Molière": 667.6}, {"distance_Å": 1.0, "r²SCAN": 288.6, "LDA": 285.2, "PBE0": 288.8, "ωB97M-V": 289.7, "Hartree–Fock": 291.7, "ZBL": 446.1, "Kr–C": 296.7, "Molière": 391.0}, {"distance_Å": 1.1, "r²SCAN": 174.8, "LDA": 171.9, "PBE0": 175.2, "ωB97M-V": 175.9, "Hartree–Fock": 178.3, "ZBL": 288.2, "Kr–C": 180.1, "Molière": 231.3}, {"distance_Å": 1.2, "r²SCAN": 106.1, "LDA": 103.5, "PBE0": 106.5, "ωB97M-V": 107.3, "Hartree–Fock": 110.0, "ZBL": 190.3, "Kr–C": 110.5, "Molière": 138.0}, {"distance_Å": 1.3, "r²SCAN": 63.73, "LDA": 61.34, "PBE0": 64.24, "ωB97M-V": 65.02, "Hartree–Fock": 67.91, "ZBL": 128.2, "Kr–C": 68.35, "Molière": 82.91}, {"distance_Å": 1.4, "r²SCAN": 37.36, "LDA": 35.02, "PBE0": 37.82, "ωB97M-V": 38.64, "Hartree–Fock": 41.83, "ZBL": 87.95, "Kr–C": 42.57, "Molière": 50.1}, {"distance_Å": 1.5, "r²SCAN": 20.62, "LDA": 18.4, "PBE0": 21.16, "ωB97M-V": 21.95, "Hartree–Fock": 25.32, "ZBL": 61.3, "Kr–C": 26.67, "Molière": 30.43}, {"distance_Å": 1.6, "r²SCAN": 10.1, "LDA": 7.997, "PBE0": 10.71, "ωB97M-V": 11.49, "Hartree–Fock": 14.99, "ZBL": 43.33, "Kr–C": 16.78, "Molière": 18.57}, {"distance_Å": 1.8, "r²SCAN": -0.538, "LDA": -2.418, "PBE0": 0.122, "ωB97M-V": 0.935, "Hartree–Fock": 4.447, "ZBL": 22.43, "Kr–C": 6.726, "Molière": 6.99}, {"distance_Å": 2.0, "r²SCAN": -4.34, "LDA": -6.001, "PBE0": -3.7, "ωB97M-V": -2.826, "Hartree–Fock": 0.499, "ZBL": 12.06, "Kr–C": 2.73, "Molière": 2.664}], "closest_approach": {"about": "The turning point of a head-on collision with that energy in the centre-of-mass frame, by interpolating each method's energies.", "values": [{"energy_eV": 1, "distance_Å": {"r²SCAN": 1.754, "LDA": 1.709, "PBE0": 1.773, "ωB97M-V": 1.798, "Hartree–Fock": 1.946, "ZBL": 2.879, "Kr–C": 2.225, "Molière": 2.205}, "formulas'_errors_in_%_of_r²SCAN's_distance": {"ZBL": 64.1, "Kr–C": 26.9, "Molière": 25.7}, "of_the_methods_but_Hartree–Fock": {"spread_in_%_of_r²SCAN's_distance": 5.1, "against_ZBL": "all stop the atoms closer together"}}, {"energy_eV": 3, "distance_Å": {"r²SCAN": 1.709, "LDA": 1.672, "PBE0": 1.722, "ωB97M-V": 1.741, "Hartree–Fock": 1.846, "ZBL": 2.48, "Kr–C": 1.979, "Molière": 1.975}, "formulas'_errors_in_%_of_r²SCAN's_distance": {"ZBL": 45.1, "Kr–C": 15.8, "Molière": 15.6}, "of_the_methods_but_Hartree–Fock": {"spread_in_%_of_r²SCAN's_distance": 4.0, "against_ZBL": "all stop the atoms closer together"}}, {"energy_eV": 10, "distance_Å": {"r²SCAN": 1.601, "LDA": 1.576, "PBE0": 1.609, "ωB97M-V": 1.619, "Hartree–Fock": 1.674, "ZBL": 2.062, "Kr–C": 1.713, "Molière": 1.726}, "formulas'_errors_in_%_of_r²SCAN's_distance": {"ZBL": 28.8, "Kr–C": 7.0, "Molière": 7.8}, "of_the_methods_but_Hartree–Fock": {"spread_in_%_of_r²SCAN's_distance": 2.6, "against_ZBL": "all stop the atoms closer together"}}, {"energy_eV": 30, "distance_Å": {"r²SCAN": 1.438, "LDA": 1.426, "PBE0": 1.441, "ωB97M-V": 1.446, "Hartree–Fock": 1.467, "ZBL": 1.71, "Kr–C": 1.475, "Molière": 1.503}, "formulas'_errors_in_%_of_r²SCAN's_distance": {"ZBL": 18.9, "Kr–C": 2.5, "Molière": 4.5}, "of_the_methods_but_Hartree–Fock": {"spread_in_%_of_r²SCAN's_distance": 1.4, "against_ZBL": "all stop the atoms closer together"}}, {"energy_eV": 100, "distance_Å": {"r²SCAN": 1.212, "LDA": 1.207, "PBE0": 1.213, "ωB97M-V": 1.214, "Hartree–Fock": 1.22, "ZBL": 1.365, "Kr–C": 1.221, "Molière": 1.263}, "formulas'_errors_in_%_of_r²SCAN's_distance": {"ZBL": 12.7, "Kr–C": 0.7, "Molière": 4.2}, "of_the_methods_but_Hartree–Fock": {"spread_in_%_of_r²SCAN's_distance": 0.6, "against_ZBL": "all stop the atoms closer together"}}, {"energy_eV": 300, "distance_Å": {"r²SCAN": 0.992, "LDA": 0.99, "PBE0": 0.993, "ωB97M-V": 0.993, "Hartree–Fock": 0.994, "ZBL": 1.091, "Kr–C": 0.998, "Molière": 1.05}, "formulas'_errors_in_%_of_r²SCAN's_distance": {"ZBL": 9.9, "Kr–C": 0.5, "Molière": 5.8}, "of_the_methods_but_Hartree–Fock": {"spread_in_%_of_r²SCAN's_distance": 0.3, "against_ZBL": "all stop the atoms closer together"}}, {"energy_eV": 1000, "distance_Å": {"r²SCAN": 0.766, "LDA": 0.765, "PBE0": 0.765, "ωB97M-V": 0.766, "Hartree–Fock": 0.766, "ZBL": 0.829, "Kr–C": 0.769, "Molière": 0.826}, "formulas'_errors_in_%_of_r²SCAN's_distance": {"ZBL": 8.2, "Kr–C": 0.4, "Molière": 7.9}, "of_the_methods_but_Hartree–Fock": {"spread_in_%_of_r²SCAN's_distance": 0.2, "against_ZBL": "all stop the atoms closer together"}}, {"energy_eV": 3000, "distance_Å": {"r²SCAN": 0.582, "LDA": 0.581, "PBE0": 0.582, "ωB97M-V": 0.582, "Hartree–Fock": 0.582, "ZBL": 0.622, "Kr–C": 0.581, "Molière": 0.632}, "formulas'_errors_in_%_of_r²SCAN's_distance": {"ZBL": 6.9, "Kr–C": -0.1, "Molière": 8.7}, "of_the_methods_but_Hartree–Fock": {"spread_in_%_of_r²SCAN's_distance": 0.1, "against_ZBL": "all stop the atoms closer together"}}]}, "momentum_transfer_cross_section": {"about": "The classical scattering integral of 1 − cos θ over the impact area, at that energy in the centre-of-mass frame, by our own quadrature. A calculated curve counts only where it's positive, so the pair's attraction is left out. The nuclear stopping is the energy that the moving atom loses to one at rest, integrated over the impact area, and so is that area times half its loss in a head-on collision. It's for the elements' mean masses, and leaves out electronic stopping.", "values": [{"energy_eV": 100, "area_Å²": {"r²SCAN": 5.19, "LDA": 5.14, "PBE0": 5.2, "ωB97M-V": 5.21, "Hartree–Fock": 5.26, "ZBL": 6.68, "Kr–C": 5.23, "Molière": 5.54}, "formulas'_errors_in_%_of_r²SCAN's_area": {"ZBL": 28.7, "Kr–C": 0.7, "Molière": 6.7}, "nuclear_stopping": {"Ta on Pt": {"energy_in_the_laboratory_eV": 193, "eV_Å²": {"r²SCAN": 500.0, "ZBL": 643.0}}, "Pt on Ta": {"energy_in_the_laboratory_eV": 208, "eV_Å²": {"r²SCAN": 539.0, "ZBL": 693.0}}}}, {"energy_eV": 300, "area_Å²": {"r²SCAN": 3.56, "LDA": 3.55, "PBE0": 3.57, "ωB97M-V": 3.57, "Hartree–Fock": 3.57, "ZBL": 4.32, "Kr–C": 3.57, "Molière": 3.91}, "formulas'_errors_in_%_of_r²SCAN's_area": {"ZBL": 21.3, "Kr–C": 0.2, "Molière": 9.6}, "nuclear_stopping": {"Ta on Pt": {"energy_in_the_laboratory_eV": 578, "eV_Å²": {"r²SCAN": 1030.0, "ZBL": 1250.0}}, "Pt on Ta": {"energy_in_the_laboratory_eV": 623, "eV_Å²": {"r²SCAN": 1110.0, "ZBL": 1350.0}}}}, {"energy_eV": 1000, "area_Å²": {"r²SCAN": 2.17, "LDA": 2.17, "PBE0": 2.17, "ωB97M-V": 2.17, "Hartree–Fock": 2.17, "ZBL": 2.55, "Kr–C": 2.19, "Molière": 2.49}, "formulas'_errors_in_%_of_r²SCAN's_area": {"ZBL": 17.5, "Kr–C": 0.7, "Molière": 14.5}, "nuclear_stopping": {"Ta on Pt": {"energy_in_the_laboratory_eV": 1928, "eV_Å²": {"r²SCAN": 2090.0, "ZBL": 2460.0}}, "Pt on Ta": {"energy_in_the_laboratory_eV": 2078, "eV_Å²": {"r²SCAN": 2260.0, "ZBL": 2650.0}}}}, {"energy_eV": 3000, "area_Å²": {"r²SCAN": 1.29, "LDA": 1.29, "PBE0": 1.29, "ωB97M-V": 1.29, "Hartree–Fock": 1.29, "ZBL": 1.48, "Kr–C": 1.29, "Molière": 1.52}, "formulas'_errors_in_%_of_r²SCAN's_area": {"ZBL": 15.3, "Kr–C": 0.3, "Molière": 17.9}, "nuclear_stopping": {"Ta on Pt": {"energy_in_the_laboratory_eV": 5783, "eV_Å²": {"r²SCAN": 3720.0, "ZBL": 4290.0}}, "Pt on Ta": {"energy_in_the_laboratory_eV": 6234, "eV_Å²": {"r²SCAN": 4010.0, "ZBL": 4620.0}}}}]}, "electronic_states": {"about": "In r²SCAN. The screening is the energy as a share of the bare nuclei's repulsion. The spin is the excess of electrons with one spin over those with the other, or 2S. Where S² is well over S(S + 1), the determinant mixes several spin states, and its spin needn't be the true ground state's. Other methods' spins are given where their lowest configuration's differs. A dipole is positive if the second atom's end is. The next configuration's energy is over the lowest's, and is given only where one that was run lies within 1 eV. It has to differ in its numbers of σ, π, δ or φ electrons, or of doubly filled orbitals.", "values": [{"distance_Å": 0.45, "screening": 0.0412, "electrons": "49 σ, 64 π, 30 δ, 8 φ", "spin": 3, "S²": 3.76, "highest_filled_level_eV": -3.62, "dipole_D": -1.28, "next_configuration_eV": 0.8, "starts_tried": 18}, {"distance_Å": 0.5, "screening": 0.0322, "electrons": "50 σ, 64 π, 29 δ, 8 φ", "spin": 1, "S²": 0.76, "highest_filled_level_eV": -2.93, "dipole_D": -1.05, "next_configuration_eV": 0.95, "starts_tried": 21}, {"distance_Å": 0.6, "screening": 0.0195, "electrons": "51 σ, 64 π, 28 δ, 8 φ", "spin": 1, "S²": 0.75, "highest_filled_level_eV": -4.02, "dipole_D": -3.35, "next_configuration_eV": 0.38, "starts_tried": 21}, {"distance_Å": 0.7, "screening": 0.0124, "electrons": "51 σ, 64 π, 28 δ, 8 φ", "spin": 1, "S²": 0.76, "highest_filled_level_eV": -4.06, "dipole_D": -5.28, "spin_in_other_methods": {"Hartree–Fock": 3}, "next_configuration_eV": 0.08, "starts_tried": 19}, {"distance_Å": 0.8, "screening": 0.00807, "electrons": "53 σ, 62 π, 28 δ, 8 φ", "spin": 3, "S²": 3.76, "highest_filled_level_eV": -4.6, "dipole_D": -2.33, "next_configuration_eV": 0.31, "starts_tried": 24}, {"distance_Å": 0.9, "screening": 0.0053, "electrons": "53 σ, 62 π, 28 δ, 8 φ", "spin": 3, "S²": 3.76, "highest_filled_level_eV": -4.58, "dipole_D": -1.91, "next_configuration_eV": 0.39, "starts_tried": 22}, {"distance_Å": 1.0, "screening": 0.00352, "electrons": "53 σ, 62 π, 28 δ, 8 φ", "spin": 3, "S²": 3.76, "highest_filled_level_eV": -4.68, "dipole_D": -1.88, "next_configuration_eV": 0.18, "starts_tried": 18}, {"distance_Å": 1.1, "screening": 0.00234, "electrons": "53 σ, 62 π, 28 δ, 8 φ", "spin": 3, "S²": 3.76, "highest_filled_level_eV": -4.84, "dipole_D": -2.02, "next_configuration_eV": 0.01, "starts_tried": 21}, {"distance_Å": 1.2, "screening": 0.00155, "electrons": "53 σ, 61 π, 29 δ, 8 φ", "spin": 3, "S²": 3.76, "highest_filled_level_eV": -4.3, "dipole_D": -1.43, "next_configuration_eV": 0.12, "starts_tried": 53}, {"distance_Å": 1.3, "screening": 0.00101, "electrons": "53 σ, 61 π, 29 δ, 8 φ", "spin": 3, "S²": 3.76, "highest_filled_level_eV": -4.01, "dipole_D": -1.62, "next_configuration_eV": 0.29, "starts_tried": 48}, {"distance_Å": 1.4, "screening": 0.000638, "electrons": "53 σ, 60 π, 30 δ, 8 φ", "spin": 3, "S²": 3.76, "highest_filled_level_eV": -3.0, "dipole_D": -0.52, "spin_in_other_methods": {"LDA": 1, "ωB97M-V": 1}, "next_configuration_eV": 0.02, "starts_tried": 48}, {"distance_Å": 1.5, "screening": 0.000377, "electrons": "54 σ, 60 π, 29 δ, 8 φ", "spin": 1, "S²": 1.42, "highest_filled_level_eV": -3.79, "dipole_D": 0.11, "spin_in_other_methods": {"PBE0": 3, "Hartree–Fock": 3}, "next_configuration_eV": 0.02, "starts_tried": 47}, {"distance_Å": 1.6, "screening": 0.000197, "electrons": "54 σ, 60 π, 29 δ, 8 φ", "spin": 1, "S²": 1.39, "highest_filled_level_eV": -3.87, "dipole_D": -0.21, "spin_in_other_methods": {"PBE0": 3, "Hartree–Fock": 3}, "next_configuration_eV": 0.03, "starts_tried": 46}, {"distance_Å": 1.8, "screening": -1.18e-05, "electrons": "54 σ, 60 π, 29 δ, 8 φ", "spin": 1, "S²": 1.39, "highest_filled_level_eV": -4.06, "dipole_D": -0.79, "spin_in_other_methods": {"PBE0": 3, "Hartree–Fock": 3}, "next_configuration_eV": 0.03, "starts_tried": 47}, {"distance_Å": 2.0, "screening": -0.000106, "electrons": "54 σ, 60 π, 29 δ, 8 φ", "spin": 1, "S²": 1.42, "highest_filled_level_eV": -4.27, "dipole_D": -1.41, "spin_in_other_methods": {"PBE0": 3, "Hartree–Fock": 3}, "next_configuration_eV": 0.0, "starts_tried": 48}]}, "convergence_with_the_basis": [{"distance_Å": 0.6, "r²SCAN_eV": {"double_zeta": 2695.0, "triple_zeta": 2667.1, "quadruple_zeta": 2661.0}, "triple_over_quadruple_in_%": 0.2}, {"distance_Å": 1.0, "r²SCAN_eV": {"double_zeta": 294.9, "triple_zeta": 288.6, "quadruple_zeta": 285.4}, "triple_over_quadruple_in_%": 1.1}, {"distance_Å": 1.4, "r²SCAN_eV": {"double_zeta": 38.39, "triple_zeta": 37.36, "quadruple_zeta": 36.82}, "triple_over_quadruple_in_%": 1.5}, {"distance_Å": 1.6, "r²SCAN_eV": {"double_zeta": 10.52, "triple_zeta": 10.1, "quadruple_zeta": 9.86}, "triple_over_quadruple_in_%": 2.5}], "against_VASP": {"about": "How close VASP's PAW files can come. These are other runs than those above: r²SCAN without spin and with Fermi smearing of 0.3 eV, for the pair and its atoms, so that both codes treat spin and occupations alike. The values are free energies. VASP had its PBE-made files, a cubic box of 11 Å and the stated cutoff. Its error is against PySCF with all electrons, and includes those of its frozen cores, its overlapping spheres, its cutoff and its box, and that of PySCF's basis. The box's reached 3.5% in tests with Cs, at 3 eV. VASP's error is given as a percentage only where the all-electron repulsion is over 3 eV. A null is a run that didn't converge or finish, as VASP's may not where its spheres overlap far.", "values": [{"distance_Å": 1.2, "all_electrons_eV": 105.2, "VASP_eV": {"Ta and Pt at 400 eV": 24.5, "Ta_pv and Pt_pv at 400 eV": 111.7, "Ta_sv_GW and Pt_sv_GW at 900 eV": 116.1}, "error_in_%": {"Ta and Pt at 400 eV": -76.7, "Ta_pv and Pt_pv at 400 eV": 6.2, "Ta_sv_GW and Pt_sv_GW at 900 eV": 10.4}}, {"distance_Å": 1.3, "all_electrons_eV": 62.88, "VASP_eV": {"Ta and Pt at 400 eV": 15.12, "Ta_pv and Pt_pv at 400 eV": 68.15, "Ta_sv_GW and Pt_sv_GW at 900 eV": 69.78}, "error_in_%": {"Ta and Pt at 400 eV": -76.0, "Ta_pv and Pt_pv at 400 eV": 8.4, "Ta_sv_GW and Pt_sv_GW at 900 eV": 11.0}}, {"distance_Å": 1.4, "all_electrons_eV": 36.45, "VASP_eV": {"Ta and Pt at 400 eV": 9.195, "Ta_pv and Pt_pv at 400 eV": 39.85, "Ta_sv_GW and Pt_sv_GW at 900 eV": 40.13}, "error_in_%": {"Ta and Pt at 400 eV": -74.8, "Ta_pv and Pt_pv at 400 eV": 9.3, "Ta_sv_GW and Pt_sv_GW at 900 eV": 10.1}}, {"distance_Å": 1.5, "all_electrons_eV": 19.84, "VASP_eV": {"Ta and Pt at 400 eV": 4.515, "Ta_pv and Pt_pv at 400 eV": 21.8, "Ta_sv_GW and Pt_sv_GW at 900 eV": 21.59}, "error_in_%": {"Ta and Pt at 400 eV": -77.2, "Ta_pv and Pt_pv at 400 eV": 9.8, "Ta_sv_GW and Pt_sv_GW at 900 eV": 8.8}}, {"distance_Å": 1.6, "all_electrons_eV": 9.404, "VASP_eV": {"Ta and Pt at 400 eV": 0.893, "Ta_pv and Pt_pv at 400 eV": 10.46, "Ta_sv_GW and Pt_sv_GW at 900 eV": 10.18}, "error_in_%": {"Ta and Pt at 400 eV": -90.5, "Ta_pv and Pt_pv at 400 eV": 11.2, "Ta_sv_GW and Pt_sv_GW at 900 eV": 8.2}}, {"distance_Å": 1.8, "all_electrons_eV": -1.153, "VASP_eV": {"Ta and Pt at 400 eV": -3.632, "Ta_pv and Pt_pv at 400 eV": -0.851, "Ta_sv_GW and Pt_sv_GW at 900 eV": -1.02}}, {"distance_Å": 2.0, "all_electrons_eV": -4.905, "VASP_eV": {"Ta and Pt at 400 eV": -5.574, "Ta_pv and Pt_pv at 400 eV": -4.815, "Ta_sv_GW and Pt_sv_GW at 900 eV": -4.881}}, {"distance_Å": 2.2, "all_electrons_eV": -5.755, "VASP_eV": {"Ta and Pt at 400 eV": -5.886, "Ta_pv and Pt_pv at 400 eV": -5.72, "Ta_sv_GW and Pt_sv_GW at 900 eV": -5.734}}, {"distance_Å": 2.4, "all_electrons_eV": -5.382, "VASP_eV": {"Ta and Pt at 400 eV": -5.36, "Ta_pv and Pt_pv at 400 eV": -5.352, "Ta_sv_GW and Pt_sv_GW at 900 eV": -5.349}}]}, "notes_on_the_results": {"doubts": ["It has no MP2 or CCSD(T), since these atoms' levels have no common gap under which to freeze their cores and leave few enough electrons."]}, "run_times": ["a free atom's levels in PySCF, in r²SCAN and then Hartree–Fock, to choose its frozen core, 2 runs (1 atoms): 10 to 37 s each on 16 vCPUs (AMD EPYC).", "all-electron runs of a free atom in PySCF: a search of its configurations in r²SCAN, and then LDA, PBE0, ωB97M-V, Hartree–Fock, 2 runs (1 atoms): 266 to 311 s each on 16 vCPUs (AMD EPYC, Intel Xeon).", "all-electron runs of the pair at each distance in PySCF: a search of its configurations in r²SCAN, and then LDA, PBE0, ωB97M-V, Hartree–Fock (2 atoms): 24,762 s on 32 vCPUs (Intel Xeon).", "a search of the pair's configurations, in all-electron Hartree–Fock in PySCF (2 atoms): 8,680 s on 32 vCPUs (Intel Xeon).", "all-electron runs of a free atom in PySCF, from each high-spin filling of its s and d orbitals: r²SCAN, LDA, PBE0, ωB97M-V, Hartree–Fock, 2 runs (1 atoms): 191 to 366 s each on 16 vCPUs (AMD EPYC).", "all-electron r²SCAN single points without spin in PySCF, of the pair and its atoms (2 atoms): 839 s on 16 vCPUs (Intel Xeon)."]}